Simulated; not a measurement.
{"formula": "Zn2TeSe", "space_group": "I-42d", "property": "Seebeck coefficient against doping and temperature", "of": {"carriers": "electrons"}, "method": {"name": "Boltzmann equation at a constant relaxation time, on r²SCAN's bands with spin–orbit coupling and without rVV10", "program": "The DFT code and BoltzTraP2 26.3.1"}, "notes": ["BoltzTraP2 interpolated the bands from 112 k-points that symmetry leaves distinct, and misses further points near the edges by about 1 meV.", "Each mass is that of one parabolic band with as many electrons and the same conductivity or Seebeck coefficient.", "The values without an axis are for grains of all orientations side by side.", "While one sign of carrier conducts, the coefficient depends on how the relaxation time changes with energy, and not on its length. The second set of values has scattering in proportion to the density of states, which in doped crystals missed measurements by more, nearly always falling short, and sometimes had the wrong sign.", "Doping only moves the Fermi level in the static crystal's bands, which is crude at 10²¹ per cm³. Phonon drag and polarons are left out, and whether the crystal can be so doped or so heated isn't calculated.", "The remaining notes are on the crystal's structure and ground state.", "The gap in r²SCAN+rVV10 is typically 20 to 30% too narrow, by our tests.", "With spin–orbit coupling a gap in r²SCAN+rVV10 is usually too narrow, so it needn't be nearer the real one than the gap without."], "caution": "Some of these results are doubtful; see the notes after them.", "values": {"net_doping_per_cm3": [1e+18, 1e+19, 1e+20, 1e+21], "seebeck_coefficient_microvolt_per_K": {"300 K": [-225, -77, -22, null], "600 K": [-315, -140, -48, null], "900 K": [-372, -188, -81, null]}, "seebeck_coefficient_with_scattering_by_density_of_states_microvolt_per_K": {"300 K": [-176, -44, -1, null], "600 K": [-259, -90, -1, null], "900 K": [-310, -128, -6, null]}, "seebeck_coefficient_by_axis_microvolt_per_K": {"a": {"300 K": [-225, -78, -22, null], "600 K": [-315, -140, -48, null], "900 K": [-373, -189, -82, null]}, "c": {"300 K": [-225, -77, -21, null], "600 K": [-315, -139, -48, null], "900 K": [-372, -188, -80, null]}}, "conductivity_over_relaxation_time_1e18_per_ohm_m_s": {"300 K": [0.22, 2.0, 13, null], "600 K": [0.2, 1.9, 13, null], "900 K": [0.19, 1.8, 13, null]}, "conductivity_over_relaxation_time_by_axis_1e18_per_ohm_m_s": {"a": {"300 K": [0.22, 2.0, 13, null], "600 K": [0.2, 1.9, 13, null], "900 K": [0.19, 1.8, 13, null]}, "c": {"300 K": [0.22, 2.0, 13, null], "600 K": [0.21, 1.9, 13, null], "900 K": [0.19, 1.8, 13, null]}}, "undoped_seebeck_coefficient_microvolt_per_K": {"900 K": -612}, "undoped_seebeck_coefficient_with_scattering_by_density_of_states_microvolt_per_K": {"900 K": -907}, "undoped_seebeck_coefficient_by_axis_microvolt_per_K": {"a": {"900 K": -616}, "c": {"900 K": -603}}, "undoped_conductivity_over_relaxation_time_1e18_per_ohm_m_s": {"900 K": 0.00017}, "undoped_conductivity_over_relaxation_time_by_axis_1e18_per_ohm_m_s": {"a": {"900 K": 0.00017}, "c": {"900 K": 0.00017}}, "undoped_carriers_of_each_sign_per_cm3": {"900 K": 740000000000000.0}, "fermi_level_above_the_conduction_band_bottom_eV": {"300 K": [0.01, 0.13, 0.49, null], "600 K": [-0.05, 0.11, 0.48, null], "900 K": [-0.14, 0.07, 0.45, null]}, "conductivity_mass_in_electron_masses": {"300 K": [0.13, 0.14, 0.21, null], "600 K": [0.14, 0.15, 0.21, null], "900 K": [0.15, 0.16, 0.22, null]}, "seebeck_mass_in_electron_masses": {"300 K": [0.12, 0.12, 0.15, null], "600 K": [0.12, 0.13, 0.17, null], "900 K": [0.13, 0.13, 0.2, null]}, "highest_power_factor_over_relaxation_time_1e10_W_per_m_K2_s": {"300 K": 1.4, "600 K": 3.7, "900 K": 9.7}, "doping_at_that_power_factor_per_cm3": {"300 K": 4e+18, "600 K": 1e+19, "900 K": 1e+20}, "seebeck_coefficient_at_that_power_factor_microvolt_per_K": {"300 K": -131, "600 K": -135, "900 K": -81}, "with_a_coefficient_of_at_least_100_microvolt_per_K": {"highest_power_factor_over_relaxation_time_1e10_W_per_m_K2_s": {"900 K": 7.0}, "doping_at_that_power_factor_per_cm3": {"900 K": 4e+19}, "seebeck_coefficient_at_that_power_factor_microvolt_per_K": {"900 K": -101}}, "gap_of_these_bands_eV": 1.62}, "structure": {"cell": {"a": 5.861, "c": 11.712}, "sites": [["Zn", "8d", 0.274, 0.25, 0.125], ["Te", "4a", 0, 0, 0], ["Se", "4b", 0, 0, 0.5]], "relaxed_in": "r²SCAN+rVV10", "starting_structure": "a calculated one from the Alexandria database"}, "ground_state": {"method": "r²SCAN+rVV10", "program": "dft", "energy_above_hull_meV_per_atom": 14, "magnetic_order": "none"}, "notes_on_the_results": {"notes": ["The bands have a gap of 1.62 eV, against a gap of 1.80 eV without spin–orbit coupling.", "Within 0.3 eV of their bottom, the conduction bands have minima at Γ (one valley).", "The undoped values hang on the gap, and the coefficient above all on the assumption that electrons and holes have the same relaxation time. At 900 K they hold only for a perfect crystal, since a real one's defects can outnumber so few carriers. At 900 K the coefficient can be tens of μV/K off, since the sums count no state over 18 kT from the Fermi level. At 300 and 600 K the gap is too wide for the sums to give them.", "A null Seebeck coefficient at one doping is where the Fermi level would lie over 0.5 eV beyond the gap, which wasn't calculated.", "The highest power factor is sought among the dopings of 10¹⁷ to 10²¹ per cm³ that give the coefficient the carriers' own sign, and leave the Fermi level within 0.5 eV of the gap. At 900 K it is still rising at one of those limits. At 900 K its coefficient is under 100 μV/K in size, so the carriers' own conduction of heat would leave a poor thermoelectric.", "The remaining notes are on the crystal's structure and ground state.", "Learned potentials relaxed some other structures of this formula and put them higher, and DFT didn't calculate them, so one may still be lower."], "on_the_method": {"known_error": "In our only tests with gaps over 1 eV in r²SCAN, on three oxides and TiCoSb, whose gaps reach 2.2 eV, it fell short of all 14 measured coefficients, typically by a third."}}, "run_times": {"this_property": ["r²SCAN single point, 2 runs (8 atoms): 8 s (75 k-points) and 12 s (200 k-points) on 4 vCPUs (AMD EPYC).", "r²SCAN single point with band energies, 2 runs (8 atoms, 75 k-points): 9 s (bands at 13 k-points) and 35 s (bands at 49 k-points) on 4 vCPUs.", "r²SCAN+SOC single point with band energies, 4 runs (8 atoms, 75 k-points): from 13 s (bands at 19 k-points) to 20 s (bands at 34 k-points) on 16 vCPUs (AMD EPYC), summing to 73 s.", "BoltzTraP2, band interpolation and Boltzmann transport (8 atoms, 10 bands, 112 irreducible k-points): 8 s on 4 vCPUs (AMD EPYC).", "BoltzTraP2, band interpolation and search for valleys (8 atoms, 10 bands, 112 irreducible k-points): 9 s on 4 vCPUs (AMD EPYC).", "Together these used 25 vCPU-minutes."]}}